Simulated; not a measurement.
{"formula": "NiCrTe4", "space_group": "P2/m", "property": "magnetic ground state among collinear orders", "method": {"name": "r²SCAN+rVV10", "program": "dft", "known_error": "On metals of V to Ni other than oxides and halides in our tests, it told rightly whether a magnet has a net moment or is an antiferromagnet in 82 of 96, made strong magnets' net moments 14% too large on average, and gave moments to 13 of 22 that have no magnetic order. Its competing phases and elements may have used any of our builds. Put on one zero, their energies agreed within 0.13 meV per atom in nine of ten, but about one magnetic run in fifty ended in another state."}, "notes": ["The moments are spins alone, and a site's is that within a sphere whose radius is about 0.4 of its atom's shortest bond.", "A label such as Te1 counts that element's sites, in the structure's order.", "The values with spin–orbit coupling rest on a further run, with no atom moved and the spins started along c. All the others leave it out.", "Plain r²SCAN's moments in the antiferromagnetic metals that we tested were about right where the measured ones are large, but 1 to 2 μB too high where those are about 2 μB or less. Plain r²SCAN also gives moments, small or large, to many metals that have no magnetic order."], "caution": "Some of these results are doubtful; see the notes after them.", "values": {"magnetic_order": "antiferromagnetic", "kind_of_order_is_decided_in_this_method": true, "net_moment_μB_per_formula_unit": 0.0, "site_moments_μB": {"Cr": [2.98, -2.98], "Te1": [0.11, -0.11], "Te2": [0.06, -0.06]}, "with_spin_orbit": {"sizes_of_spin_moments_μB": {"Cr": 2.99}}, "without_it_on_the_same_k_points": {"sizes_of_spin_moments_μB": {"Cr": 2.98}}, "list_of_orders": [{"order": "the ground state's order (spins opposed in none of the Cr–Cr pairs at 3.90 Å, all at 5.67 Å and all at 6.68 Å)", "energy_meV_per_magnetic_atom": -31}, {"order": "spins opposed in none of the Cr–Cr pairs at 3.90 Å, none at 5.67 Å and all at 6.68 Å", "energy_meV_per_magnetic_atom": -21}, {"order": "spins opposed in none of the Cr–Cr pairs at 3.90 Å, all at 5.67 Å and none at 6.68 Å", "energy_meV_per_magnetic_atom": -7.7}, {"order": "parallel spins", "energy_meV_per_magnetic_atom": 0}, {"order": "spins opposed in all of the Cr–Cr pairs at 3.90 Å, none at 5.67 Å and none at 6.68 Å", "energy_meV_per_magnetic_atom": 27}]}, "structure": {"cell": {"a": 5.65, "b": 3.903, "c": 6.679, "beta": 90.47}, "sites": [["Ni", "1a", 0, 0, 0], ["Cr", "1f", 0, 0.5, 0.5], ["Te", "2m", 0.2632, 0, 0.3333], ["Te", "2n", 0.2315, 0.5, 0.8508]], "relaxed_in": "r²SCAN+rVV10", "starting_structure": "a calculated one from the Alexandria database"}, "ground_state": {"method": "r²SCAN+rVV10", "program": "dft", "energy_above_hull_meV_per_atom": 23}, "notes_on_the_results": {"notes": ["By their coarse meshes of k-points, the list's energies can be several meV off.", "Spins are parallel out to 3.90 Å, and opposed in all of the Cr–Cr pairs at 5.65 Å and in all at 6.68 Å. The spins form alternating (1 0 −1) layers, 4.3 Å apart.", "This is the lowest state found from nine collinear starts. The list's distances and energies, per Cr, are from rougher runs with fewer k-points, on the structure relaxed from parallel spins. With the two compared states relaxed and with the full k-points, this state lies 25 meV per Cr below parallel spins. The list leaves out further states, from +27 up."]}}